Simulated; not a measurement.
{"formula": "CeCu2Zn3", "space_group": "P6/mmm", "property": "surface energy and work function", "of": {"face": "(1 0 -1 1)", "termination": "half a plane of Zn, with Cu at 0.51 Å beneath it as cut"}, "method": {"name": "r²SCAN on a slab", "program": "dft", "known_error": "In our r²SCAN tests on four faces of Fe and Ni, work functions were 0.25 to 1.0 eV too low, and Fe's mean surface energy matched measurement; other magnets' are untested."}, "notes": ["The slab was started in the crystal's magnetic order, and no other was tried at the face.", "Its f electrons can settle in other orbitals than the crystal's, which isn't checked directly. In our tests that moved a metal's surface energy by about 0.1 J/m², and made an oxide's far too high.", "The surface stress is rough: in our test on one face of a metal, it went from 0.8 to 1.9 N/m with the mesh and the thickness.", "The moments are sizes, for each element's outermost atoms, however deep those lie. Each is within a sphere whose radius is about 0.4 of its atom's shortest bond, so a change in that bond at the face changes the value by that alone.", "The cut leaves half of one plane on each side, and a face that ends in a whole plane can have very different values.", "The slab is bare and stoichiometric. A learned potential (PET-OMat) chose its cut and starting positions, from which r²SCAN relaxed it. A reconstruction may have been missed, and no other thickness was tried.", "The remaining notes are on the crystal's structure and ground state.", "r²SCAN leaves the 4f electron of trivalent Ce at the Fermi level, which can make an insulator a metal. A partly filled 4f shell has several states in r²SCAN, and a calculation can end in one that is up to 0.1 eV per atom above the lowest.", "r²SCAN can give a metal moments that are too large, or that the real one lacks, and can choose the wrong order."], "caution": "Some of these results are doubtful; see the notes after them.", "structure": {"cell": {"a": 5.199, "c": 4.198}, "sites": [["Ce", "1a", 0, 0, 0], ["Cu", "2c", "1/3", "2/3", 0], ["Zn", "3g", 0.5, 0, 0.5]], "relaxed_in": "r²SCAN", "starting_structure": "a measured one from the Crystallography Open Database", "slab": {"atoms": 48, "thickness_A": 12.3, "surface_cell": {"a": 6.68, "b": 9.94, "gamma": 74.6}}}, "values": {"surface_energy_J_per_m2": 1.38, "work_function_eV": 3.96, "tensile_surface_stress_averaged_over_directions_N_per_m": 0.4, "outer_atoms_move_out_from_slab_middle_A": {"Zn": -0.17}, "moment_within_spheres_of_topmost_atoms_μB": {"Ce": 1.0}, "their_moment_within_spheres_in_the_crystal_μB": {"Ce": 0.9}}, "ground_state": {"method": "r²SCAN", "program": "dft", "energy_above_hull_meV_per_atom": 0, "magnetic_order": "antiferromagnetic"}, "notes_on_the_results": {"notes": ["Those differ slightly, which adds to the error of any difference between the runs, and can by itself fail a check.", "The cut breaks 18.7 Ce–Zn (3.34 Å), 18.7 Cu–Zn (2.58 Å), 6.2 Ce–Cu (3.00 Å), 6.2 Cu–Cu (3.00 Å) and 6.2 Zn–Zn (2.60 Å) bonds per nm², for the two new faces together.", "Another cut of this face gives 1.4 J/m², as the mean of its two sides."]}, "run_times": {"this_property": ["The learned potential PET-OMat, first guess at the structure, which DFT may not use (12 atoms): 8 s on 4 vCPUs (AMD EPYC).", "The learned potential PET-OMat, screening and relaxations of candidate slabs, 3 runs (at most 96 atoms): from 43 s (1 face) to 5.8 min (12 faces) on 16 vCPUs (AMD EPYC), summing to 7.8 min.", "r²SCAN relaxation in a fixed cell, with its SCF unconverged, 2 runs (spin-polarised, cell with vacuum): 14 min (24 atoms, 63 k-points) and 48 min (36 atoms, 28 k-points, 3 steps) on 16 vCPUs (AMD EPYC).", "r²SCAN relaxation in a fixed cell (24 atoms, 63 k-points, spin-polarised, cell with vacuum, 4 steps): 56 min on 16 vCPUs (AMD EPYC).", "r²SCAN relaxation in a fixed cell (36 atoms, 28 k-points, spin-polarised, cell with vacuum, 4 steps): 68 min on 32 vCPUs (AMD EPYC).", "r²SCAN single point, 2 runs (spin-polarised, cell with vacuum): 52 min (24 atoms, 143 k-points) and 1.9 h (36 atoms, 66 k-points) on 32 vCPUs.", "r²SCAN single point, 2 runs (12 atoms, spin-polarised): 1.9 min (1,144 k-points) and 5.8 min (1,056 k-points) on 16 vCPUs (AMD EPYC).", "r²SCAN single point, with its SCF unconverged (36 atoms, 66 k-points, spin-polarised, cell with vacuum): 63 min on 16 vCPUs (AMD EPYC).", "r²SCAN relaxation in a fixed cell, 2 runs (48 atoms, 24 k-points, spin-polarised, cell with vacuum, 5 steps): 5.5 to 10 min each on 16 vCPUs (AMD EPYC).", "r²SCAN single point, 3 runs (spin-polarised): from 3.0 min (12 atoms, 1,188 k-points) to 8.0 min (48 atoms, 54 k-points, cell with vacuum) on 16 vCPUs (AMD EPYC), summing to 19 min.", "Together these used 185 vCPU-hours.", "These runs were for 4 cuts of its faces together."]}}